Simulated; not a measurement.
{"series": "The ions of MoMe(CO)ₙ, in the gas", "what_changes": "the number of CO ligands, n", "about": "These values are gathered from the members' own records, and the series may have further members that aren't given here. A pair of members is compared in the methods that have both. The methods disagree on it if two put it in opposite orders, each by more than any stated margin, and it's otherwise too close to tell if one is within that margin. Signs are counted likewise. A percentage is null where the mean size is within the margin. Agreement between methods doesn't show that they're right.", "quantities": [{"quantity": "the vertical ionisation energy, in eV", "methods_and_checks": ["Single points in PySCF, in a triple-zeta basis with diffuse functions (quadruple zeta for CCSD(T)), on ωB97X-D3(BJ) structures, with a shared spin–orbit shift and, unless the value is vertical, zero-point energy. A member may never have been made. The check that follows covers only the members that are marked as within it. On 24 measured vertical ionisation energies of transition metals' compounds (d⁰ and d¹⁰ halides and oxides, metallocenes and two carbonyls), ωB97M-V is off by a mean of 0.22 eV (2.3%), which passes the limit of 5% that was set beforehand, as do its trends."], "members": [{"member": "MoMe", "ωB97M-V": 7.18, "PBE0-D3(BJ)": 7.38, "r²SCAN-D4": 7.58, "B2GP-PLYP-D3(BJ)": 7.28, "CCSD(T)": 7.38}, {"member": "MoMe(CO)", "ωB97M-V": 7.55, "PBE0-D3(BJ)": 7.72, "r²SCAN-D4": 7.85, "B2GP-PLYP-D3(BJ)": 7.64, "CCSD(T)": 7.76}, {"member": "MoMe(CO)2", "ωB97M-V": 7.39, "PBE0-D3(BJ)": 7.48, "r²SCAN-D4": 7.5, "B2GP-PLYP-D3(BJ)": 7.62, "CCSD(T)": 7.54}, {"member": "MoMe(CO)3", "ωB97M-V": 7.78, "PBE0-D3(BJ)": 7.93, "r²SCAN-D4": 7.93, "B2GP-PLYP-D3(BJ)": 7.88, "CCSD(T)": 7.81}], "agreement": {"margin": 0.05, "all methods": {"on_each_member's_sign": {"agree": 4, "disagree": 0}, "on_each_pair's_order": {"agree": 3, "disagree": 1, "too_close_to_tell": 2}}, "PBE0-D3(BJ) against ωB97M-V": {"on_each_member's_sign": {"agree": 4, "disagree": 0}, "on_each_pair's_order": {"agree": 6, "disagree": 0}, "mean_difference": 0.153, "mean_absolute_difference_as_percent_of_the_mean_size": 2.0, "mean_absolute_difference_in_changes_between_members_as_percent_of_their_mean_size": 17.9}, "r²SCAN-D4 against ωB97M-V": {"on_each_member's_sign": {"agree": 4, "disagree": 0}, "on_each_pair's_order": {"agree": 5, "disagree": 1}, "mean_difference": 0.24, "mean_absolute_difference_as_percent_of_the_mean_size": 3.2, "mean_absolute_difference_in_changes_between_members_as_percent_of_their_mean_size": 52.0}, "B2GP-PLYP-D3(BJ) against ωB97M-V": {"on_each_member's_sign": {"agree": 4, "disagree": 0}, "on_each_pair's_order": {"agree": 5, "disagree": 0, "too_close_to_tell": 1}, "mean_difference": 0.13, "mean_absolute_difference_as_percent_of_the_mean_size": 1.7, "mean_absolute_difference_in_changes_between_members_as_percent_of_their_mean_size": 21.4}, "CCSD(T) against ωB97M-V": {"on_each_member's_sign": {"agree": 4, "disagree": 0}, "on_each_pair's_order": {"agree": 5, "disagree": 0, "too_close_to_tell": 1}, "mean_difference": 0.147, "mean_absolute_difference_as_percent_of_the_mean_size": 2.0, "mean_absolute_difference_in_changes_between_members_as_percent_of_their_mean_size": 30.1}}}, {"quantity": "the adiabatic ionisation energy, in eV", "methods_and_checks": ["Single points in PySCF, in a triple-zeta basis with diffuse functions (quadruple zeta for CCSD(T)), on ωB97X-D3(BJ) structures, with a shared spin–orbit shift and, unless the value is vertical, zero-point energy. A member may never have been made. Each ion has the lowest form that any start reached. Other isomers weren't searched for, and may lie lower. The check that follows covers only the members that are marked as within it. On 23 measured adiabatic ionisation energies of transition metals' compounds (small oxides, carbonyls, Cp compounds and three monofluorides), ωB97M-V is off by a mean of 0.22 eV (2.9%), which passes the limit of 5% that was set beforehand, as do its trends."], "members": [{"member": "MoMe", "ωB97M-V": 7.16, "PBE0-D3(BJ)": 7.35, "r²SCAN-D4": 7.55, "B2GP-PLYP-D3(BJ)": 7.25, "CCSD(T)": 7.36}, {"member": "MoMe(CO)", "ωB97M-V": 6.79, "PBE0-D3(BJ)": 6.89, "r²SCAN-D4": 6.95, "B2GP-PLYP-D3(BJ)": 6.8, "CCSD(T)": 6.9}, {"member": "MoMe(CO)2", "ωB97M-V": 6.98, "PBE0-D3(BJ)": 7.2, "r²SCAN-D4": 7.29, "B2GP-PLYP-D3(BJ)": 7.34, "CCSD(T)": 7.25}, {"member": "MoMe(CO)3", "ωB97M-V": 7.13, "PBE0-D3(BJ)": 7.36, "r²SCAN-D4": 7.51, "B2GP-PLYP-D3(BJ)": 7.3, "CCSD(T)": 7.21}], "agreement": {"margin": 0.05, "all methods": {"on_each_member's_sign": {"agree": 4, "disagree": 0}, "on_each_pair's_order": {"agree": 3, "disagree": 1, "too_close_to_tell": 2}}, "PBE0-D3(BJ) against ωB97M-V": {"on_each_member's_sign": {"agree": 4, "disagree": 0}, "on_each_pair's_order": {"agree": 5, "disagree": 0, "too_close_to_tell": 1}, "mean_difference": 0.185, "mean_absolute_difference_as_percent_of_the_mean_size": 2.6, "mean_absolute_difference_in_changes_between_members_as_percent_of_their_mean_size": 33.3}, "r²SCAN-D4 against ωB97M-V": {"on_each_member's_sign": {"agree": 4, "disagree": 0}, "on_each_pair's_order": {"agree": 5, "disagree": 0, "too_close_to_tell": 1}, "mean_difference": 0.31, "mean_absolute_difference_as_percent_of_the_mean_size": 4.4, "mean_absolute_difference_in_changes_between_members_as_percent_of_their_mean_size": 60.3}, "B2GP-PLYP-D3(BJ) against ωB97M-V": {"on_each_member's_sign": {"agree": 4, "disagree": 0}, "on_each_pair's_order": {"agree": 3, "disagree": 1, "too_close_to_tell": 2}, "mean_difference": 0.157, "mean_absolute_difference_as_percent_of_the_mean_size": 2.2, "mean_absolute_difference_in_changes_between_members_as_percent_of_their_mean_size": 89.7}, "CCSD(T) against ωB97M-V": {"on_each_member's_sign": {"agree": 4, "disagree": 0}, "on_each_pair's_order": {"agree": 4, "disagree": 0, "too_close_to_tell": 2}, "mean_difference": 0.165, "mean_absolute_difference_as_percent_of_the_mean_size": 2.4, "mean_absolute_difference_in_changes_between_members_as_percent_of_their_mean_size": 52.4}}}, {"quantity": "the adiabatic electron affinity, in eV", "methods_and_checks": ["Single points in PySCF, in a triple-zeta basis with diffuse functions (quadruple zeta for CCSD(T)), on ωB97X-D3(BJ) structures, with a shared spin–orbit shift and, unless the value is vertical, zero-point energy. A member may never have been made. Each ion has the lowest form that any start reached. Other isomers weren't searched for, and may lie lower. The check that follows covers only the members that are marked as within it. On 36 measured adiabatic electron affinities of transition metals' compounds (mostly oxides and carbonyls, with only two halides), ωB97M-V is off by a mean of 0.20 eV (9.8%), which passes the limit of 12% that was set beforehand, as do its trends."], "members": [{"member": "MoMe", "note": "In the reference determinant of B2GP-PLYP-D3(BJ), MoMe⁻ is a mixture of spins (⟨S²⟩ is 6.60, against 6.00 for a pure quintet), which makes B2GP-PLYP-D3(BJ) less sure.", "ωB97M-V": 0.58, "PBE0-D3(BJ)": 0.36, "r²SCAN-D4": 0.36, "B2GP-PLYP-D3(BJ)": 0.45, "CCSD(T)": 0.63}, {"member": "MoMe(CO)", "note": "The methods disagree on the spin of MoMe(CO)⁻: the triplet is lower in r²SCAN-D4 and B2GP-PLYP-D3(BJ), by up to 0.07 eV. The relaxed MoMe(CO)⁻ is taken as the quintet in every method. The methods disagree on the spin of MoMe(CO)⁻: the singlet is lower in B2GP-PLYP-D3(BJ), by up to 0.27 eV. The relaxed MoMe(CO)⁻ is taken as the quintet in every method.", "ωB97M-V": 0.8, "PBE0-D3(BJ)": 0.94, "r²SCAN-D4": 0.97, "B2GP-PLYP-D3(BJ)": 0.8, "CCSD(T)": 0.99}, {"member": "MoMe(CO)2", "note": "The methods disagree on the spin of MoMe(CO)2⁻: the singlet is lower in r²SCAN-D4 and B2GP-PLYP-D3(BJ), by up to 0.19 eV. The relaxed MoMe(CO)2⁻ is taken as the triplet in every method.", "ωB97M-V": 1.53, "PBE0-D3(BJ)": 1.57, "r²SCAN-D4": 1.55, "B2GP-PLYP-D3(BJ)": 1.62, "CCSD(T)": 1.71}, {"member": "MoMe(CO)3", "note": "ωB97M-V is 0.37 eV from CCSD(T) for this value, so the main value is unsure.", "ωB97M-V": 2.65, "PBE0-D3(BJ)": 2.78, "r²SCAN-D4": 2.75, "B2GP-PLYP-D3(BJ)": 3.06, "CCSD(T)": 3.02}], "agreement": {"margin": 0.05, "all methods": {"on_each_member's_sign": {"agree": 4, "disagree": 0}, "on_each_pair's_order": {"agree": 6, "disagree": 0}}, "PBE0-D3(BJ) against ωB97M-V": {"on_each_member's_sign": {"agree": 4, "disagree": 0}, "on_each_pair's_order": {"agree": 6, "disagree": 0}, "mean_difference": 0.0225, "mean_absolute_difference_as_percent_of_the_mean_size": 9.5, "mean_absolute_difference_in_changes_between_members_as_percent_of_their_mean_size": 16.9}, "r²SCAN-D4 against ωB97M-V": {"on_each_member's_sign": {"agree": 4, "disagree": 0}, "on_each_pair's_order": {"agree": 6, "disagree": 0}, "mean_difference": 0.0175, "mean_absolute_difference_as_percent_of_the_mean_size": 9.2, "mean_absolute_difference_in_changes_between_members_as_percent_of_their_mean_size": 18.0}, "B2GP-PLYP-D3(BJ) against ωB97M-V": {"on_each_member's_sign": {"agree": 4, "disagree": 0}, "on_each_pair's_order": {"agree": 6, "disagree": 0}, "mean_difference": 0.0925, "mean_absolute_difference_as_percent_of_the_mean_size": 11.3, "mean_absolute_difference_in_changes_between_members_as_percent_of_their_mean_size": 24.6}, "CCSD(T) against ωB97M-V": {"on_each_member's_sign": {"agree": 4, "disagree": 0}, "on_each_pair's_order": {"agree": 6, "disagree": 0}, "mean_difference": 0.198, "mean_absolute_difference_as_percent_of_the_mean_size": 14.2, "mean_absolute_difference_in_changes_between_members_as_percent_of_their_mean_size": 14.0}}}, {"quantity": "the peak of the total cross section for ionisation by electrons, in Å²", "methods_and_checks": ["The binary-encounter-Bethe (BEB) model, on PySCF's Hartree–Fock orbitals with its threshold moved to DFT's ionisation energy, or on G₀W₀'s levels from ωB97X-D3(BJ). Both have core potentials beyond Ne. On 1 measured peak cross section of a transition metal's compound, BEB on Hartree–Fock's levels is off by 0.30 Å² (2.0%), but that is too few to judge."], "members": [{"member": "MoMe", "BEB on Hartree–Fock's levels": 9.44, "BEB on G₀W₀'s levels": 11.0}, {"member": "MoMe(CO)", "BEB on Hartree–Fock's levels": 11.4, "BEB on G₀W₀'s levels": 13.2}, {"member": "MoMe(CO)2", "BEB on Hartree–Fock's levels": 14.4, "BEB on G₀W₀'s levels": 16.6}, {"member": "MoMe(CO)3", "BEB on Hartree–Fock's levels": 15.6, "BEB on G₀W₀'s levels": 18.5}], "agreement": {"BEB on G₀W₀'s levels against BEB on Hartree–Fock's levels": {"on_each_member's_sign": {"agree": 4, "disagree": 0}, "on_each_pair's_order": {"agree": 6, "disagree": 0}, "mean_difference": 2.12, "mean_absolute_difference_as_percent_of_the_mean_size": 16.6, "mean_absolute_difference_in_changes_between_members_as_percent_of_their_mean_size": 20.6}}}, {"quantity": "the mean static electronic polarisability, in Å³", "methods_and_checks": ["ωB97M-V without its VV10 term, in PySCF, with all electrons in x2c-TZVPPall and diffuse functions. The polarisability is the electronic part alone, from the dipole in small static fields. The check that follows covers only the members that are marked as within it. On 16 measured polarisabilities (of hydrides, halides, three metallocenes and OsO4), ωB97M-V is off by a mean of 0.31 Å³ (3.6%), which passes the limit of 6% that was set beforehand, as do its trends."], "members": [{"member": "MoMe", "ωB97M-V": 12.1}, {"member": "MoMe(CO)", "ωB97M-V": 12.7}, {"member": "MoMe(CO)2", "ωB97M-V": 13.6}, {"member": "MoMe(CO)3", "ωB97M-V": 16.8}]}]}